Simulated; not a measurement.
{"formula": "La8Ni2Ir", "space_group": "C2/m", "property": "Bader charges", "method": {"name": "r²SCAN, with Bader's analysis of the density", "program": "our DFT code", "known_error": "In our tests on over 100 crystals, our DFT code's and VASP's mean charges of an element differed by 0.01 e in the median, and by about 0.3 e at most, in perchlorates, where our DFT code's match a calculation with all the electrons."}, "notes": ["Sites are numbered by element in the order of the structure's list, and are given only where an element's atoms differ by 0.05 e or more.", "A Bader charge is not an oxidation state: in a salt it's usually smaller, and in an alloy it also counts how the atoms share the space.", "Our own script averages the atoms' charges, and gives any maximum of the density on a bond between two like atoms of a non-metal or metalloid to those atoms.", "The values leave out spin–orbit coupling."], "caution": "Some of these results are doubtful; see the notes after them.", "structure": {"cell": {"a": 19.314, "b": 3.963, "c": 9.216, "beta": 93.89}, "sites": [["La", "4i", 0.1009, 0, 0.547], ["La", "4i", 0.1535, 0, 0.962], ["La", "4i", 0.273, 0, 0.6701], ["La", "4i", 0.4866, 0, 0.7885], ["Ni", "4i", 0.3313, 0, 0.2695], ["Ir", "2a", 0, 0, 0]], "relaxed_in": "r²SCAN", "starting_structure": "a calculated one from the Alexandria database"}, "values": {"mean_charges_e": null}, "ground_state": {"method": "r²SCAN", "program": "our DFT code", "energy_above_hull_meV_per_atom": 42, "magnetic_order": "ferromagnetic", "kind_of_order_is_decided_in_this_method": false}, "notes_on_the_results": {"notes": ["A run for this analysis departs from the ground state's: a moment differs by 0.92 μB. So one of the two isn't converged, or they are in different states. For that reason its figures, which follow, don't count as the crystal's values.", "Bader charges, in e, as each element's mean: La +0.67, Ni −1.69 and Ir −2.02.", "Where an element's atoms differ, their charges by site are: La1 +0.35, La2 +1.00, La3 +0.44 and La4 +0.90.", "The atoms' regions have mean volumes, in Å³, of: La 33.0, Ni 27.6 and Ir 33.0.", "The remaining notes are on the crystal's structure and ground state.", "The magnetic order is undecided, since the lowest states are too close to rank with confidence. DFT often gives a metal weak moments that the real one lacks, so this one's may not be real."]}, "run_times": {"this_property": ["Our DFT code, r²SCAN single point with Bader charges, 2 runs (11 atoms, 270 k-points, spin-polarised): 4.7 to 6.3 min each on 16 vCPUs (AMD EPYC)."]}}